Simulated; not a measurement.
{"formula": "BaSr2Sc2O6", "space_group": "I4/mmm", "property": "band gap under pressure", "method": {"name": "r²SCAN, from cells of slightly less and more volume with the shape and atoms relaxed, at 0 K", "program": "dft", "known_error": "In our tests of r²SCAN on nine mostly stiff crystals without moments, the gap's dE/d ln V was on average 1.0 eV from the measured one and its dE/dP 7 meV per GPa, though a soft crystal's error per GPa can be many times that."}, "notes": ["The remaining notes are on the crystal's structure and ground state.", "The gap in r²SCAN is typically 20 to 30% too narrow, by our tests."], "structure": {"cell": {"a": 4.098, "c": 20.676}, "sites": [["Ba", "2a", 0, 0, 0], ["Sr", "4e", 0, 0, 0.1824], ["Sc", "4e", 0, 0, 0.3924], ["O", "4e", 0, 0, 0.2989], ["O", "8g", 0, 0.5, 0.0895]], "relaxed_in": "r²SCAN", "starting_structure": "a calculated one from the Open Quantum Materials Database"}, "values": {"gap_slope_with_pressure_meV_per_GPa": 10.2, "gap_slope_with_log_volume_eV": -1.11, "least_direct_gap_slope_with_log_volume_eV": -1.11, "hydrostatic_bulk_modulus_GPa": 108}, "ground_state": {"method": "r²SCAN", "program": "dft", "energy_above_hull_meV_per_atom": 55, "band_gap_eV": 2.35, "magnetic_order": "none"}, "notes_on_the_results": {"notes": ["With 2% less and more volume (steps of 0.02 in ln V), and the shape and atoms relaxed, the pressure changes by +2.26 and −2.07 GPa, which is a bulk modulus of 108 GPa. Each 1% of volume changes a by 0.33% and c by 0.35%.", "The r²SCAN gap changes by +22 meV when squeezed and by −23 meV when stretched, so dE/d ln V is −1.11 eV and dE/dP is 10.2 meV per GPa.", "The gap stays direct, so the least direct gap has nearly the same slope."]}, "run_times": {"this_property": ["r²SCAN relaxation in a fixed cell, 5 runs (11 atoms, 243 k-points): from 7 s (2 steps) to 11 s (5 steps) on 16 vCPUs (AMD EPYC), summing to 46 s.", "r²SCAN single point with band energies, 3 runs (11 atoms, 64 k-points, bands at 28 k-points): 9 to 10 s each on 4 vCPUs (AMD EPYC), summing to 28 s.", "Together these used 14 vCPU-minutes."]}}